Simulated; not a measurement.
{"formula": "Ca2Pt4Sn3Sb", "space_group": "P-4m2", "property": "relaxed structure and formation energy", "method": {"name": "r²SCAN", "program": "our DFT code", "known_error": "On alloys and other crystals with few anions or none in our tests, it missed measured formation enthalpies by 0.05 eV per atom and volumes by 1.5% on average. Its competing phases and elements may have used any of our builds. Put on one zero, their energies agreed within 0.13 meV per atom in nine of ten, but about one magnetic run in fifty ended in another state."}, "notes": ["A learned potential took the relaxation's first steps, and DFT finished it. No distortion of lower symmetry was looked for, except any that an order of spins or orbitals brings, so the crystal may be unstable against one.", "The values with spin–orbit coupling rest on a further run, with no atom moved. All the others leave it out. In our tests on six compounds, our DFT code and VASP differed by 0.01 eV per atom on average in the coupling's effect on the formation energy.", "The hull is built from a list of measured and predicted phases of these elements, in the same method. Most of those were relaxed by a learned potential and then loosely by DFT, which in a few left the potential's cell as it was.", "In our tests the cohesive energies of 22 transition metals missed by 0.4 eV per atom on average, and a compound carries its elements' errors in proportion.", "The states at the Fermi level are averaged over about 0.1 eV.", "A label such as Pt1 counts that element's sites, in the structure's order.", "Our list of phases has no other structure of this formula, so none was compared.", "r²SCAN puts grey tin, the reference for Sn, about 0.1 eV per atom too far below white tin, the metal (against the real difference in Mehl et al., arXiv:2010.07168). So a metal's formation energy can be about 0.1 eV too high for each Sn atom, as our fit to measured intermetallics also finds, with a wide scatter. That changes its energy above the hull only where elemental Sn is a competing phase."], "values": {"formation_energy_eV_per_atom": -0.771, "energy_above_hull_meV_per_atom": 98, "cohesive_energy_eV_per_atom": 4.69, "band_gap_eV": 0.0, "states_at_fermi_level_per_eV_per_atom": 0.41, "unenhanced_sommerfeld_coefficient_mJ_per_K2_per_mol_of_atoms": 0.96, "density_g_per_cm3": 9.85, "volume_Å3_per_atom": 22.56, "magnetic_order": "none", "formation_energy_with_spin_orbit_eV_per_atom": -0.741, "band_gap_with_spin_orbit_eV": 0.0, "states_at_fermi_level_with_spin_orbit_per_eV_per_atom": 0.42, "dimensions_of_bonding": 3, "is_polar": false, "nearest_neighbours_Å": {"Pt–Sn": 2.61, "Pt–Sb": 2.68, "Ca–Pt": 3.41}, "neighbours": {"Ca": "8 Pt (4 at 3.41 and 4 at 3.57 Å), 6 Sn (4 at 3.49 and 2 at 3.60 Å) and 2 Sb at 3.60 Å [1 more Sn at 3.82 Å]", "Pt1 and Pt2": "4 Sn at 2.66 Å, 4 Pt at 3.27 Å and 4 Ca at 3.41 Å", "Pt3": "3 Sn (1 at 2.61 and 2 at 2.68 Å), 2 Sb at 2.68 Å and 4 Ca at 3.57 Å", "Sn1": "4 Pt at 2.68 Å, 4 Sb at 3.27 Å and 4 Ca at 3.60 Å [distorted cuboctahedron]", "Sn2": "5 Pt (1 at 2.61 and 4 at 2.66 Å) and 4 Ca at 3.49 Å [1 more Ca at 3.82 Å]", "Sb": "4 Pt at 2.68 Å, 4 Sn at 3.27 Å and 4 Ca at 3.60 Å [distorted cuboctahedron]"}, "lowest_mixture_of_other_formulas": [{"formula": "PtSn", "space_group": "P6_3/mmc", "share_of_atoms": 0.4, "formation_energy_eV_per_atom": -0.607, "structure_is_from": "the Materials Project"}, {"formula": "CaPtSb", "space_group": "Pnma", "share_of_atoms": 0.3, "formation_energy_eV_per_atom": -1.086, "structure_is_from": "the Materials Project"}, {"formula": "CaPtSn", "space_group": "Pnma", "share_of_atoms": 0.3, "formation_energy_eV_per_atom": -1.0, "structure_is_from": "the Materials Project"}], "energy_above_that_mixture_meV_per_atom": 98}, "structure": {"cell": {"a": 4.63, "c": 10.524}, "sites": [["Ca", "2g", 0, 0.5, 0.2385], ["Pt", "1a", 0, 0, 0], ["Pt", "1b", 0.5, 0.5, 0], ["Pt", "2g", 0, 0.5, 0.6274], ["Sn", "1c", 0.5, 0.5, 0.5], ["Sn", "2g", 0, 0.5, 0.8753], ["Sb", "1d", 0, 0, 0.5]], "relaxed_in": "r²SCAN", "before_relaxation": {"source": "a calculated one from the Alexandria database", "space_group": "P-4m2", "cell": {"a": 4.638, "c": 10.732}, "sites": [["Ca", "2g", 0, 0.5, 0.2356], ["Pt", "1a", 0, 0, 0], ["Pt", "1b", 0.5, 0.5, 0], ["Pt", "2g", 0, 0.5, 0.6309], ["Sn", "1c", 0.5, 0.5, 0.5], ["Sn", "2g", 0, 0.5, 0.875], ["Sb", "1d", 0, 0, 0.5]]}}, "notes_on_the_results": {"notes": ["The formation energy is relative to fcc Ca, fcc Pt, grey Sn and rhombohedral Sb.", "No lower state came from starting with parallel spins."]}, "run_times": {"relaxation_and_ground_state": ["The learned potential PET-MAD, first guess at the structure, which DFT may not use (10 atoms): 15 s on 4 vCPUs (AMD EPYC).", "Our DFT code, r²SCAN single point, 5 runs (10 atoms): from 15 s (144 k-points, light settings) to 31 s (384 k-points) on 4 vCPUs (Intel Xeon), summing to 2.0 min.", "Our DFT code, r²SCAN relaxation (10 atoms, 192 k-points, 5 steps): 11 s on 16 vCPUs (AMD EPYC).", "Our DFT code, r²SCAN single point with band energies (10 atoms, 196 k-points, bands at 121 k-points): 17 s on 16 vCPUs (AMD EPYC).", "Our DFT code, r²SCAN single point with density of states (10 atoms, 147 k-points, 1,176-point k-mesh for the density of states): 15 s on 16 vCPUs (AMD EPYC).", "Our DFT code, r²SCAN+SOC single point with density of states (10 atoms, 147 k-points, 1,176-point k-mesh for the density of states): 54 s on 16 vCPUs (Intel Xeon).", "Together these used 35 vCPU-minutes."]}}